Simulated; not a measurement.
{"molecule": "Ta(SiH3)F4", "what": "How tetrafluoro(silyl)tantalum ionises, takes up an electron and breaks into ions, in the gas", "formula": "H3F4SiTa", "ligands": {"SiH3": "silyl"}, "about": "Each species is calculated as one molecule in vacuum, in its lowest form found. Molecules are chosen to fill series, and some have never been made.", "series": ["The ions of TaF4X, in the gas", "Ions by the loss of X from TaF4X, in the gas", "Ions by the loss of F from TaF4X, in the gas"], "method": {"program": "PySCF 2.15.1, with density fitting. Our own code converges most of its orbitals, by direct minimisation, moves the atoms, and does some of its sums in a faster order.", "structures": "Relaxed in ωB97X-D3(BJ) and def2-TZVP (def2-SVP on C and H past 12 atoms), with core potentials beyond Kr, and with diffuse s and p functions for an anion. Differences of its forces gave the harmonic vibrations. Hirshfeld's charges and spins rest on spherical, spin-restricted Hartree–Fock atoms in their ground configurations, with fractional fillings.", "search": "A neutral's shapes, conformers and spins were searched with the learned potential OrbMol-v2, and then with DFT. Each ion was relaxed in its likely spins, first in def2-SVP, from the neutral's structure, from forms that the potential proposed and, with up to 8 atoms, from stretched and bent ones. It's the lowest form that any start reached, even if its bonds changed. Other isomers weren't searched for, and may lie lower.", "energies": "Differences of single points on those structures, with all electrons and scalar relativity (X2C), in x2c-TZVPPall with diffuse s, p and d functions (on H, x2c-TZVPall with a diffuse s). Each electronic state is the lowest found in ωB97X-D3(BJ), and the other methods start from it. Open shells are unrestricted, and so is a singlet where that was found to lower it. The main method is ωB97M-V, whose VV10 term is added after convergence, and B2GP-PLYP is a double hybrid. Each species has the spin that is lowest in ωB97M-V, unless all three other functionals put another lower. PBE0, and r²SCAN more so, tend to spread a hole or an extra electron too widely, which makes such ions too stable. An anion counts only if it holds its electron, in ωB97M-V and at its own structure, since the energy of one that doesn't depends on the basis.", "CCSD(T)": "On BHandHLYP's determinant of the same state, in x2c-QZVPPall with diffuse s to f functions (on H, x2c-TZVPPall with diffuse s and p). The empty orbitals are cut to the natural ones with fillings over about 10⁻⁴, and MP2 adds the rest. The valence is correlated, with the outer core of groups 1 to 12 and the filled d shell of groups 13 and 14. It isn't extrapolated to a complete basis.", "shared_terms": "Every method's value includes the same spin–orbit shift, from two-component X2C with Boettger's screening, in a split-valence basis, with 30% exact and 70% non-collinear Slater exchange, whose spin part is scaled where a transition metal's spin would otherwise change. In tests that scaling itself lowered a state by up to 0.14 eV (2% of an ionisation energy), and which states had it isn't recorded. The shift can also miss much of a degenerate level's lowering, which matters most in small radicals of heavy metals. Adiabatic values and thresholds are for 0 K, with the same unscaled zero-point energies. Vertical ones have none. An affinity is positive where the anion lies below the neutral.", "neutrals_whose_search_was_refined_in_PBE0-D3(BJ)_in_dft": ["Ta(SiH3)F4", "TaF4", "SiH3", "Ta(SiH3)F3"]}, "checks_against_measurements": ["On 24 measured vertical ionisation energies of transition metals' compounds (d⁰ and d¹⁰ halides and oxides, metallocenes and two carbonyls), ωB97M-V is off by a mean of 0.22 eV (2.3%), which passes the limit of 5% that was set beforehand, as do its trends. It had no case like this one, so this counts as unchecked.", "On 23 measured adiabatic ionisation energies of transition metals' compounds (small oxides, carbonyls, Cp compounds and three monofluorides), ωB97M-V is off by a mean of 0.22 eV (2.9%), which passes the limit of 5% that was set beforehand, as do its trends. It had no case like this one, so this counts as unchecked.", "On 36 measured adiabatic electron affinities of transition metals' compounds (mostly oxides and carbonyls, with only two halides), ωB97M-V is off by a mean of 0.20 eV (9.8%), which passes the limit of 12% that was set beforehand, as do its trends. It had no case like this one, so this counts as unchecked.", "On 14 measured vertical detachment energies (two thirds of them of metal halides' closed-shell anions), ωB97M-V is off by a mean of 0.13 eV (2.7%), but that is too few to judge. It gave no value for 1 more. Its mean signed error is -2.0%, and its largest is 0.22 eV. Its differences between related molecules are 17% off, and 5 of the 5 that are clearly not zero have the right sign. The other methods' mean errors are PBE0-D3(BJ) 11.1% on 14, r²SCAN-D4 15.0% on 14, B2GP-PLYP-D3(BJ) 5.4% on 14, CCSD(T) 1.2% on 14.", "On 16 measured thresholds of dissociative ionisation (of halomethanes, three hydrides and three carbonyls), ωB97M-V is off by a mean of 0.25 eV (2.1%), which passes the limit of 3% that was set beforehand, as do its trends. It had no case like this one, so this counts as unchecked.", "Vertical affinities and the other thresholds have no check of their own."], "check_of_the_search": "120 of these molecules, of up to 25 atoms, were drawn at random and calculated again from other starts, with twice the search. Of 63 main-group ones, 59 kept their ionisation energies and adiabatic affinity within 0.05 eV (about 0.5% of an ionisation energy), and in 1 a value changed by over 0.2 eV or only one search found the ion. Of 57 with a transition metal, 54 kept their ionisation energies and adiabatic affinity within 0.05 eV (about 0.5% of an ionisation energy), and in none a value changed by over 0.2 eV or only one search found the ion.", "check_in_a_second_code": "Psi4 1.11 repeated ωB97M-V's single points for 56 small molecules drawn at random, from its own first guess and with no search for the electronic state. Of 99 adiabatic ionisation energies and affinities, 88 agree within 0.02 eV (about 0.2% of an ionisation energy, or 1% of an affinity), and 9 differ by over 0.1 eV. In 8 of those Psi4's total energies are the higher, as they would be if it stopped in a higher state. The median difference is 0.3 meV. ", "doubts": ["Some of these results are doubtful; see the notes after them."], "ionisation": {"vertical_ionisation_energy": {"eV": {"ωB97M-V": 10.69, "PBE0-D3(BJ)": 10.53, "r²SCAN-D4": 10.37, "B2GP-PLYP-D3(BJ)": 10.6, "CCSD(T)": 10.68}, "agreement": "They agree on its sign, and span 0.32 eV (3% of ωB97M-V's).", "of_which_eV": {"spin–orbit": 0.0}}, "adiabatic_ionisation_energy": {"the_ion_is": "rearranged", "eV": {"ωB97M-V": 8.33, "PBE0-D3(BJ)": 8.5, "r²SCAN-D4": 8.52, "B2GP-PLYP-D3(BJ)": 8.4, "CCSD(T)": 8.36}, "agreement": "They agree on its sign, and span 0.19 eV (2% of ωB97M-V's).", "of_which_eV": {"zero-point": 0.03, "spin–orbit": -0.02}}, "the_ion's_relaxation_from_the_neutral's_structure_in_ωB97M-V_eV": -2.37, "the_orbital_that_is_emptied_in_ωB97M-V": {"percent_on": {"Si 3p": 43, "Ta 5d": 25, "H 1s": 10, "Ta 6s": 8, "F 2p": 7, "beyond the free atoms' filled and partly filled shells": 6}, "rms_radius_Å": 1.7, "without_that_electron_it_is_a": "doublet"}, "notes": ["Ta(SiH3)F4⁺ has 1 new Si–F contact at a bonding distance (1.74 Å).", "A spectrum is unlikely to show the adiabatic value, since that form is so unlike the neutral, and a barrier may lie between them.", "In the search's def2-SVP, the lowest form with the neutral's bonds is a doublet 1.0 eV higher, which may not be a minimum."]}, "attachment": {"vertical_electron_affinity": {"eV": {"ωB97M-V": 0.88, "PBE0-D3(BJ)": 0.85, "r²SCAN-D4": 0.78, "B2GP-PLYP-D3(BJ)": 0.72, "CCSD(T)": 0.78}, "agreement": "They agree on its sign, and span 0.16 eV (18% of ωB97M-V's).", "of_which_eV": {"spin–orbit": 0.11}}, "adiabatic_electron_affinity": {"eV": {"ωB97M-V": 1.55, "PBE0-D3(BJ)": 1.45, "r²SCAN-D4": 1.35, "B2GP-PLYP-D3(BJ)": 1.41, "CCSD(T)": 1.51}, "agreement": "They agree on its sign, and span 0.20 eV (13% of ωB97M-V's).", "of_which_eV": {"zero-point": 0.07, "spin–orbit": 0.02}}, "anion's_vertical_detachment_energy": {"eV": {"ωB97M-V": 2.24, "PBE0-D3(BJ)": 2.16, "r²SCAN-D4": 2.01, "B2GP-PLYP-D3(BJ)": 2.09, "CCSD(T)": 2.16}, "agreement": "They agree on its sign, and span 0.23 eV (10% of ωB97M-V's).", "of_which_eV": {"spin–orbit": 0.05}}, "the_ion's_relaxation_from_the_neutral's_structure_in_ωB97M-V_eV": -0.69, "the_extra_electron's_orbital_in_the_relaxed_anion_in_ωB97M-V": {"percent_on": {"Ta 5d": 72, "F 2p": 15, "H 1s": 4, "beyond the free atoms' filled and partly filled shells": 9}, "rms_radius_Å": 1.5, "without_that_electron_it_is_a": "singlet"}}, "breaking": {"a_threshold_is": "The least energy that an electron has to bring, for two parts at rest in their lowest forms. An ion can appear later than that, since no barrier or rate of breaking is calculated, and attachment happens only at the molecule's resonances, which aren't calculated either. A negative threshold means that the step gives out energy. To break a bond into neutrals or an ion pair, an electron usually has to excite the molecule first, which can take several eV more than the energy given. Only the breaks that are listed were calculated, and another, such as one within a ligand or the loss of H2 or HX, may need less.", "breaks": [{"parts": [{"species": "TaF4", "name": "tantalum tetrafluoride", "spins": {"TaF4": "doublet"}, "notes": ["Its ions weren't calculated here."]}, {"species": "SiH3", "name": "silyl radical", "spins": {"SiH3": "doublet", "SiH3⁺": "singlet", "SiH3⁻": "singlet"}, "in_ωB97M-V_eV": {"adiabatic ionisation energy": 7.97, "adiabatic electron affinity": 1.45}}], "thresholds": [{"bond dissociation energy at 0 K": "Ta(SiH3)F4 → TaF4 + SiH3", "eV": {"ωB97M-V": 2.32, "PBE0-D3(BJ)": 2.27, "r²SCAN-D4": 2.22, "B2GP-PLYP-D3(BJ)": 2.39, "CCSD(T)": 2.31}, "agreement": "They agree on its sign, and span 0.17 eV (7% of ωB97M-V's).", "of_which_eV": {"zero-point": -0.11, "spin–orbit": -0.01}}, {"dissociative ionisation": "e⁻ + Ta(SiH3)F4 → TaF4 + SiH3⁺ + 2 e⁻", "eV": {"ωB97M-V": 10.29, "PBE0-D3(BJ)": 10.5, "r²SCAN-D4": 10.56, "B2GP-PLYP-D3(BJ)": 10.4, "CCSD(T)": 10.41}, "agreement": "They agree on its sign, and span 0.27 eV (3% of ωB97M-V's).", "of_which_eV": {"zero-point": -0.08, "spin–orbit": -0.01}, "dissociation_energy_of_Ta(SiH3)F4⁺_into_these_in_ωB97M-V_eV": 1.96}, {"dissociative attachment": "e⁻ + Ta(SiH3)F4 → TaF4 + SiH3⁻", "eV": {"ωB97M-V": 0.87, "PBE0-D3(BJ)": 0.96, "r²SCAN-D4": 0.95, "B2GP-PLYP-D3(BJ)": 1.14, "CCSD(T)": 0.94}, "agreement": "They agree on its sign, and span 0.27 eV (31% of ωB97M-V's).", "of_which_eV": {"zero-point": -0.16, "spin–orbit": -0.01}, "dissociation_energy_of_Ta(SiH3)F4⁻_into_these_in_ωB97M-V_eV": 2.42}]}, {"parts": [{"species": "Ta(SiH3)F3", "name": "trifluoro(silyl)tantalum", "spins": {"Ta(SiH3)F3": "doublet", "Ta(SiH3)F3⁺": "singlet", "Ta(SiH3)F3⁻": "singlet"}, "in_ωB97M-V_eV": {"adiabatic ionisation energy": 7.26, "adiabatic electron affinity": 1.5}}, {"species": "F", "name": "fluorine atom", "spins": {"F": "doublet", "F⁺": "triplet", "F⁻": "singlet"}, "in_ωB97M-V_eV": {"adiabatic ionisation energy": 17.43, "adiabatic electron affinity": 3.34}}], "thresholds": [{"bond dissociation energy at 0 K": "Ta(SiH3)F4 → Ta(SiH3)F3 + F", "eV": {"ωB97M-V": 5.95, "PBE0-D3(BJ)": 5.86, "r²SCAN-D4": 6.09, "B2GP-PLYP-D3(BJ)": 6.03, "CCSD(T)": 6.02}, "agreement": "They agree on its sign, and span 0.23 eV (4% of ωB97M-V's).", "of_which_eV": {"zero-point": -0.09, "spin–orbit": -0.01}}, {"dissociative ionisation": "e⁻ + Ta(SiH3)F4 → Ta(SiH3)F3⁺ + F + 2 e⁻", "eV": {"ωB97M-V": 13.21, "PBE0-D3(BJ)": 13.08, "r²SCAN-D4": 13.27, "B2GP-PLYP-D3(BJ)": 13.2, "CCSD(T)": 13.25}, "agreement": "They agree on its sign, and span 0.19 eV (1% of ωB97M-V's).", "of_which_eV": {"zero-point": -0.06, "spin–orbit": -0.02}, "dissociation_energy_of_Ta(SiH3)F4⁺_into_these_in_ωB97M-V_eV": 4.88}, {"dissociative ionisation": "e⁻ + Ta(SiH3)F4 → Ta(SiH3)F3 + F⁺ + 2 e⁻", "eV": {"ωB97M-V": 23.38, "PBE0-D3(BJ)": 23.29, "r²SCAN-D4": 23.62, "B2GP-PLYP-D3(BJ)": 23.4, "CCSD(T)": 23.34}, "agreement": "They agree on its sign, and span 0.33 eV (1% of ωB97M-V's).", "of_which_eV": {"zero-point": -0.09, "spin–orbit": -0.01}, "dissociation_energy_of_Ta(SiH3)F4⁺_into_these_in_ωB97M-V_eV": 15.05}, {"dissociative attachment": "e⁻ + Ta(SiH3)F4 → Ta(SiH3)F3⁻ + F", "eV": {"ωB97M-V": 4.45, "PBE0-D3(BJ)": 4.54, "r²SCAN-D4": 4.82, "B2GP-PLYP-D3(BJ)": 4.59, "CCSD(T)": 4.42}, "agreement": "They agree on its sign, and span 0.40 eV (9% of ωB97M-V's).", "of_which_eV": {"zero-point": -0.13, "spin–orbit": -0.05}, "dissociation_energy_of_Ta(SiH3)F4⁻_into_these_in_ωB97M-V_eV": 6.01}, {"dissociative attachment": "e⁻ + Ta(SiH3)F4 → Ta(SiH3)F3 + F⁻", "eV": {"ωB97M-V": 2.61, "PBE0-D3(BJ)": 2.64, "r²SCAN-D4": 2.8, "B2GP-PLYP-D3(BJ)": 2.68, "CCSD(T)": 2.67}, "agreement": "They agree on its sign, and span 0.19 eV (7% of ωB97M-V's).", "of_which_eV": {"zero-point": -0.09, "spin–orbit": -0.01}, "dissociation_energy_of_Ta(SiH3)F4⁻_into_these_in_ωB97M-V_eV": 4.17}, {"ion pair": "e⁻ + Ta(SiH3)F4 → Ta(SiH3)F3⁺ + F⁻ + e⁻", "eV": {"ωB97M-V": 9.88, "PBE0-D3(BJ)": 9.86, "r²SCAN-D4": 9.98, "B2GP-PLYP-D3(BJ)": 9.85, "CCSD(T)": 9.9}, "agreement": "They agree on its sign, and span 0.13 eV (1% of ωB97M-V's).", "of_which_eV": {"zero-point": -0.06, "spin–orbit": -0.02}}]}], "notes": ["Some or all of the channels that give an ion of TaF4 are missing here, and they may need much less than those given."]}, "structures": [{"species": "Ta(SiH3)F4", "spin": "singlet", "in_ωB97X-D3(BJ)": {"parts": [{"part": "Ta", "count": 1, "Hirshfeld_charge_e": 0.83}, {"part": "SiH3", "count": 1, "distances_Å": {"Ta–Si": 2.619}, "Hirshfeld_charge_e": 0.0}, {"part": "F", "count": 2, "distances_Å": {"Ta–F": 1.878}, "Hirshfeld_charge_e": -0.22}, {"part": "F", "count": 2, "distances_Å": {"Ta–F": 1.856}, "Hirshfeld_charge_e": -0.2}], "angles_degrees": {"F–Ta–F": [92, 132, 170], "F–Ta–Si": [83, 87, 114]}, "zero_point_energy_eV": 0.917, "atoms_Å": "Ta 0.000 0.000 0.000; Si 1.031 2.011 -1.324; H 0.442 1.985 -2.687; H 0.612 3.256 -0.631; H 2.508 1.947 -1.408; F 1.757 -0.632 0.198; F -1.616 0.886 -0.375; F -0.469 -1.442 -1.070; F -0.169 0.312 1.822"}}, {"species": "Ta(SiH3)F4⁺", "spin": "doublet", "⟨S²⟩_in_ωB97M-V": 0.75, "starts_relaxed": {"by the learned potential": 20, "by DFT": 4}, "in_ωB97X-D3(BJ)": {"parts": [{"part": "Ta", "count": 1, "Hirshfeld_charge_e": 1.08, "Hirshfeld_spin": 0.91}, {"part": "SiH3", "count": 1, "distances_Å": {"Ta–Si": 3.842}, "Hirshfeld_charge_e": 0.47, "Hirshfeld_spin": 0.01}, {"part": "F", "count": 2, "distances_Å": {"Ta–F": 1.835}, "Hirshfeld_charge_e": -0.16, "Hirshfeld_spin": 0.02}, {"part": "F", "count": 1, "distances_Å": {"Ta–F": 2.112}, "Hirshfeld_charge_e": -0.1, "Hirshfeld_spin": 0.03}, {"part": "F", "count": 1, "distances_Å": {"Ta–F": 1.819}, "Hirshfeld_charge_e": -0.14, "Hirshfeld_spin": 0.01}], "angles_degrees": {"F–Ta–F": [85, 107, 132, 147], "F–Ta–Si": [4, 82, 84, 152]}, "zero_point_energy_eV": 0.949, "atoms_Å": "Ta 0.000 0.000 0.000; Si 1.194 1.565 -3.299; H 0.311 1.059 -4.356; H 1.017 2.974 -2.932; H 2.578 1.080 -3.330; F 1.800 -0.262 0.244; F -1.037 1.510 0.106; F 0.563 0.749 -1.892; F -0.859 -1.301 0.937"}}, {"species": "Ta(SiH3)F4⁻", "spin": "doublet", "⟨S²⟩_in_ωB97M-V": 0.75, "starts_relaxed": {"by the learned potential": 20, "by DFT": 2}, "in_ωB97X-D3(BJ)": {"parts": [{"part": "Ta", "count": 1, "Hirshfeld_charge_e": 0.52, "Hirshfeld_spin": 0.76}, {"part": "SiH3", "count": 1, "distances_Å": {"Ta–Si": 2.58}, "Hirshfeld_charge_e": -0.27, "Hirshfeld_spin": 0.1}, {"part": "F", "count": 2, "distances_Å": {"Ta–F": 1.989}, "Hirshfeld_charge_e": -0.35, "Hirshfeld_spin": 0.07}, {"part": "F", "count": 2, "distances_Å": {"Ta–F": 1.905}, "Hirshfeld_charge_e": -0.27, "Hirshfeld_spin": 0.0}], "angles_degrees": {"F–Ta–F": [88, 147, 166], "F–Ta–Si": [97, 107]}, "zero_point_energy_eV": 0.845, "atoms_Å": "Ta 0.000 0.000 0.000; Si 1.036 1.991 -1.273; H 0.747 1.866 -2.741; H 0.506 3.348 -0.909; H 2.527 2.176 -1.216; F 1.686 -1.025 0.250; F -1.879 0.651 -0.015; F -0.507 -1.284 -1.312; F 0.070 0.438 1.852"}}], "notes_on_the_results": {"doubts": ["In r²SCAN-D4, Ta(SiH3)F4⁻ at the neutral's structure slid away from the electronic state that it started in."]}, "run_times": ["ωB97X-D3(BJ) relaxations of a neutral species, with its vibrations, and its single points in four functionals and with spin–orbit coupling, and its ions at that structure, its Hartree–Fock orbitals and its dipole in small fields, in PySCF, 2 runs (8 to 9 atoms): 693 to 790 s each on 8 vCPUs (AMD EPYC).", "CCSD(T) in a quadruple-zeta basis, in PySCF, 6 runs (9 atoms): 351 to 1,738 s each on 32 vCPUs (AMD EPYC, Intel Xeon).", "search over the ions' shapes, conformers and spins, with the learned potential OrbMol-v2, 3 runs (4 to 9 atoms): 14 to 33 s each on 4 vCPUs (AMD EPYC, Intel Xeon).", "ωB97X-D3(BJ) relaxations of a cation, with its vibrations, and its single points in four functionals and with spin–orbit coupling, in PySCF, 2 runs (8 to 9 atoms): 335 to 572 s each on 8 vCPUs (AMD EPYC).", "ωB97X-D3(BJ) relaxations of an anion, with its vibrations, and its single points in four functionals and with spin–orbit coupling, in PySCF, 2 runs (8 to 9 atoms): 604 to 1,083 s each on 8 vCPUs (AMD EPYC).", "ωB97X-D3(BJ) relaxations of a neutral species, with its vibrations, and its single points in four functionals and with spin–orbit coupling, in PySCF (5 atoms): 269 s on 4 vCPUs (AMD EPYC).", "CCSD(T) in a quadruple-zeta basis, in PySCF, 7 runs (5 to 8 atoms): 149 to 1,124 s each on 16 vCPUs (AMD EPYC, Intel Xeon).", "ωB97X-D3(BJ) relaxations of a neutral species, with its vibrations, and its single points in four functionals and with spin–orbit coupling, and its ions at that structure, its Hartree–Fock orbitals and its dipole in small fields, in PySCF, 2 runs (1 to 4 atoms): 14 to 38 s each on 4 vCPUs (AMD EPYC, Intel Xeon).", "CCSD(T) in a quadruple-zeta basis, in PySCF, 6 runs (1 to 4 atoms): 7 to 25 s each on 4 vCPUs (AMD EPYC).", "ωB97X-D3(BJ) relaxations of a cation, with its vibrations, and its single points in four functionals and with spin–orbit coupling, in PySCF, 2 runs (1 to 4 atoms): 10 to 35 s each on 4 vCPUs (AMD EPYC).", "ωB97X-D3(BJ) relaxations of an anion, with its vibrations, and its single points in four functionals and with spin–orbit coupling, in PySCF, 2 runs (1 to 4 atoms): 13 to 55 s each on 4 vCPUs (AMD EPYC)."]}